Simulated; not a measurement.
{"formula": "Zr6Os7Ga16", "space_group": "Fm-3m", "property": "electric field gradients and quadrupole couplings", "method": {"name": "r²SCAN", "program": "dft", "known_error": "These runs use's own PAW data, which differ from the ground state's."}, "notes": ["The gradients are for atoms at rest. Vzz is the tensor's principal value of largest size. A coupling is the size of eQVzz/h, for the isotope's tabulated quadrupole moment Q (Stone, IAEA, INDC(NDS)-0833, 2021). A site's number counts its element's sites in the structure's order.", "Spin–orbit coupling is left out, which can move the gradients at and beside Os. In our tests it moved some heavy elements' by next to nothing, and Bi's in Bi₂Se₃ by over half."], "caution": "Some of these results are doubtful; see the notes after them.", "values": {"sites": {"Zr": {"Vzz_1e21_V_per_m2": 8.88, "asymmetry": 0.0, "isotope": "91Zr", "quadrupole_coupling_size_MHz": 37.8, "highest_NQR_line_MHz": 11.3}, "Os1": {"Vzz_1e21_V_per_m2": 0.0}, "Os2": {"Vzz_1e21_V_per_m2": 6.43, "asymmetry": 0.87, "Vzz_axis": "along ⟨110⟩", "isotope": "189Os", "quadrupole_coupling_size_MHz": 134, "highest_NQR_line_MHz": 74.7}, "Ga1": {"Vzz_1e21_V_per_m2": 3.0, "asymmetry": 0.0, "isotope": "69Ga", "quadrupole_coupling_size_MHz": 12.4, "highest_NQR_line_MHz": 6.2}, "Ga2": {"Vzz_1e21_V_per_m2": 10.7, "asymmetry": 0.0, "isotope": "69Ga", "quadrupole_coupling_size_MHz": 44.1, "highest_NQR_line_MHz": 22.0}}}, "structure": {"cell": {"a": 12.357}, "sites": [["Zr", "24e", 0.2823, 0, 0], ["Os", "4a", 0, 0, 0], ["Os", "24d", 0, 0.25, 0.25], ["Ga", "32f", 0.1238, 0.1238, 0.1238], ["Ga", "32f", 0.3448, 0.3448, 0.3448]], "relaxed_in": "r²SCAN", "starting_structure": "a calculated one from the Materials Project"}, "ground_state": {"method": "r²SCAN", "program": "dft", "energy_above_hull_meV_per_atom": 103, "magnetic_order": "none"}, "notes_on_the_results": {"notes": ["By Löwdin's projections in the DFT code, Os2's d orbitals hold 7.21 electrons, and dxy + dx²−y² − (dxz + dyz)/2 − dz² is +0.03, with z along the axis of Vzz. These counts move charge from anions to cations, so they compare only between sites with like neighbours, and to about 0.03 electron. A positive imbalance makes Vzz more positive, but uneven p orbitals, which aren't counted, often outweigh it.", "At Zr, Ga1 and Ga2, a coarser mesh of k-points may change the gradient by up to a quarter, or by 0.04 × 10²¹ V/m² where it is small.", "We haven't compared a gradient at Os2 with measurement, so the known error doesn't cover it.", "Where the asymmetry is near 1, Vzz's sign and axis say little.", "The remaining notes are on the crystal's structure and ground state.", "Spin–orbit coupling takes the ground state's density of states at the Fermi level from 0.41 to 0.54 per eV per atom."]}, "run_times": {"this_property": ["r²SCAN single point with electric field gradients (29 atoms, 6×6×6 k-mesh): 42 s on 4 vCPUs (Intel Xeon).", "r²SCAN single point with electric field gradients on a coarser k-mesh as a check (29 atoms, 5×5×5 k-mesh): 30 s on 4 vCPUs (Intel Xeon).", "r²SCAN single point (29 atoms, 6×6×6 k-mesh): 18 s on 16 vCPUs (AMD EPYC).", "Together these used 9.6 vCPU-minutes."]}}